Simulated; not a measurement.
{"formula": "CsNaPtBr6", "space_group": "P312", "property": "relaxed structure and formation energy", "method": {"name": "r²SCAN+rVV10", "program": "dft"}, "notes": ["A learned potential took the relaxation's first steps, and DFT finished it. No distortion of lower symmetry was looked for, except any that an order of spins or orbitals brings, so the crystal may be unstable against one.", "The values with spin–orbit coupling rest on a further run, with no atom moved. All the others leave it out.", "The hull is built from a list of measured and predicted phases of these elements, in the same method. Most of those were relaxed by a learned potential and then loosely by DFT, which in a few left the potential's cell as it was.", "In our tests the cohesive energies of 22 transition metals missed by 0.4 eV per atom on average, and a compound carries its elements' errors in proportion.", "The formation energy is relative to bcc Cs, bcc Na, fcc Pt and solid Br₂.", "Our list of phases has no other structure of this formula, so none was compared.", "In our tests on compounds of Rh, Ir, Pd, Pt or Au with oxygen or a halogen, the gap in r²SCAN+rVV10 was typically 30 to 50% narrower than HSE06's, which may itself be too wide.", "With spin–orbit coupling a gap in r²SCAN+rVV10 is usually too narrow, so it needn't be nearer the real one than the gap without."], "structure": {"cell": {"a": 7.036, "c": 7.825}, "sites": [["Cs", "1a", 0, 0, 0], ["Na", "1d", "1/3", "2/3", 0.5], ["Pt", "1f", "2/3", "1/3", 0.5], ["Br", "6l", 0.3835, 0.0438, 0.6855]], "relaxed_in": "r²SCAN+rVV10", "before_relaxation": {"source": "a calculated one from the Alexandria database", "space_group": "P312", "cell": {"a": 7.307, "c": 7.851}, "sites": [["Cs", "1a", 0, 0, 0], ["Na", "1d", "1/3", "2/3", 0.5], ["Pt", "1f", "2/3", "1/3", 0.5], ["Br", "6l", 0.3922, 0.0491, 0.6857]]}}, "values": {"formation_energy_eV_per_atom": -1.018, "energy_above_hull_meV_per_atom": 105, "cohesive_energy_eV_per_atom": 2.9, "band_gap_eV": 2.05, "gap_is_direct": true, "least_direct_gap_eV": 2.05, "density_g_per_cm3": 4.11, "volume_Å3_per_atom": 37.27, "magnetic_order": "none", "formation_energy_with_spin_orbit_eV_per_atom": -1.016, "band_gap_with_spin_orbit_eV": 1.93, "least_direct_gap_with_spin_orbit_eV": 1.93, "dimensions_of_bonding": 3, "is_polar": false, "nearest_neighbours_Å": {"Pt–Br": 2.48, "Na–Br": 2.89, "Cs–Br": 3.55}, "neighbours": {"Cs": "6 Br at 3.55 Å [CsBr₆ octahedron, angles 77 to 109°]", "Na": "6 Br at 2.89 Å [NaBr₆ octahedron, angles 75 to 97°]", "Pt": "6 Br at 2.48 Å [PtBr₆ octahedron]", "Br": "1 Pt at 2.48 Å, 1 Na at 2.89 Å and 1 Cs at 3.55 Å"}, "lowest_mixture_of_other_formulas": [{"formula": "Cs2PtBr6", "space_group": "Fm-3m", "share_of_atoms": 0.5, "formation_energy_eV_per_atom": -1.235, "structure_is_from": "the Materials Project"}, {"formula": "Na2PtBr6", "space_group": "P2_1/c", "share_of_atoms": 0.5, "formation_energy_eV_per_atom": -1.01, "structure_is_by_analogy": true}], "energy_above_that_mixture_meV_per_atom": 105}, "notes_on_the_results": {"notes": ["Through its 6 Br, Na shares edges with 3 Pt. Through its 6 Br, Pt shares edges with 3 Na. That count leaves out Cs.", "No moments survive from a start with parallel spins.", "The band gap is direct, at a point near k = (0.67, −0.33, 0.08). The valence bands are as high at M, to within 0.01 eV. Here k is in the reciprocal axes of the conventional cell."], "on_the_method": {"known_error": "On compounds with a large volume per atom in our tests, it missed measured formation enthalpies by 0.06 eV per atom and volumes by 1.7% on average. Its competing phases and elements may have used any of our builds. Put on one zero, their energies agreed within 0.13 meV per atom in nine of ten, but about one magnetic run in fifty ended in another state."}}, "run_times": {"relaxation_and_ground_state": ["The learned potential PET-MAD, first guess at the structure, which DFT may not use (9 atoms): 10 s on 4 vCPUs (AMD EPYC).", "r²SCAN+rVV10 single point, 2 runs (9 atoms): 11 s (3×3×3 k-mesh) and 18 s (48 k-points, spin-polarised) on 4 vCPUs (Intel Xeon).", "r²SCAN+rVV10 relaxation (9 atoms, 48 k-points, 6 steps): 28 s on 4 vCPUs (Intel Xeon).", "r²SCAN+rVV10 relaxation (9 atoms, 150 k-points, 2 steps): 10 s on 16 vCPUs (Intel Xeon).", "r²SCAN+rVV10 single point with band energies, 3 runs (9 atoms, 48 k-points): from 14 s (bands at 7 k-points) to 25 s (bands at 35 k-points) on 4 vCPUs (Intel Xeon), summing to 60 s.", "r²SCAN+rVV10+SOC single point with band energies, 2 runs (9 atoms, 3×3×3 k-mesh): 8 s (bands at 10 k-points) and 13 s (with a search for the band edges over many further k-points) on 16 vCPUs (Intel Xeon).", "Together these used 17 vCPU-minutes."]}}